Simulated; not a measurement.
{"formula": "K2LiTaO4", "space_group": "I-4", "property": "spin–orbit splittings at the band edges", "method": {"name": "r²SCAN with spin–orbit coupling", "program": "dft", "known_error": "In our tests on 11 semiconductors with no atom heavier than tellurium, r²SCAN's split-off energies were typically 5% under the measured ones (in Carrier and Wei, arXiv:cond-mat/0403409), while its gaps are usually too narrow, and its spin splittings have had only one test against measurement (Sakano et al., arXiv:1205.3005)."}, "notes": ["The bands, and so the gap, were made self-consistent with spin–orbit coupling, with no atom moved.", "Coordinates of k are in the reciprocal axes of the conventional cell.", "The remaining notes are on the crystal's structure and ground state.", "In a wide-gap oxide of Ti, V, Nb, Ta, Mo or W, the gap in r²SCAN is typically 0 to 15% below the measured edge of absorption, by our tests."], "structure": {"cell": {"a": 5.805, "c": 7.73}, "sites": [["K", "2a", 0, 0, 0], ["K", "2c", 0, 0.5, 0.25], ["Li", "2b", 0, 0, 0.5], ["Ta", "2d", 0, 0.5, 0.75], ["O", "8g", 0.1386, 0.2728, 0.617]], "relaxed_in": "r²SCAN", "starting_structure": "a calculated one from the Alexandria database"}, "values": {"r²SCAN_gap_without_the_coupling_eV": 4.99, "r²SCAN_gap_with_the_coupling_eV": 4.98, "valence_top_at": "near k = (0.62, 0.37, 0.13)", "conduction_bottom_at": "Γ", "valence_spin_splitting_meV": 10, "conduction_spin_splitting_meV": 0, "conduction_spin_splitting_coefficient_α_eV_Å": "under 0.05"}, "ground_state": {"method": "r²SCAN", "program": "dft", "energy_above_hull_meV_per_atom": 39, "magnetic_order": "none"}, "notes_on_the_results": {"notes": ["Without the coupling, neither edge is a threefold level that lies clear of the other bands, so no split-off energy is given.", "Spins at the valence edge: the band's two branches lie 9.9 meV apart. The edge is a valley away from the k-points at which time reversal makes them meet, so it has no linear coefficient.", "Spins at the conduction edge: the band's two branches lie within 1 meV of each other. Near Γ they have no splitting that is linear in k, or one with a coefficient under 0.05 eV Å. The fit gives about 0.029, which is too small to be resolved here."]}, "run_times": {"this_property": ["r²SCAN+SOC single point with band energies (8 atoms, 4×4×4 k-mesh, with a search for the band edges over many further k-points): 12 s on 16 vCPUs (Intel Xeon)."]}}